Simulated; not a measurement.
{"formula": "BaPd5Al2", "space_group": "Immm", "property": "electric field gradients and quadrupole couplings", "method": {"name": "r²SCAN", "program": "our DFT code", "known_error": "In our tests on 74 crystals, 83 quadrupole couplings of various elements lay typically 10% from the measured ones, and within 25% four times in five, though small ones can be far off."}, "notes": ["The gradients are for atoms at rest. Vzz is the tensor's principal value of largest size. A coupling is the size of eQVzz/h, for the isotope's tabulated quadrupole moment Q (Stone, IAEA, INDC(NDS)-0833, 2021). A site's number counts its element's sites in the structure's order."], "caution": "Some of these results are doubtful; see the notes after them.", "structure": {"cell": {"a": 4.007, "b": 7.019, "c": 10.517}, "sites": [["Ba", "2a", 0, 0, 0], ["Pd", "2d", 0.5, 0, 0.5], ["Pd", "8l", 0, 0.1951, 0.3474], ["Al", "4j", 0.5, 0, 0.2721]], "relaxed_in": "r²SCAN", "starting_structure": "a guess, made by putting other elements into a known structure and scaling its cell"}, "values": {"sites": {"Ba": {"Vzz_1e21_V_per_m2": 8.79, "asymmetry": 0.07, "isotope": "137Ba", "quadrupole_coupling_size_MHz": 50.2, "highest_NQR_line_MHz": 25.1}, "Pd1": {"Vzz_1e21_V_per_m2": -6.94, "asymmetry": 0.57, "isotope": "105Pd", "quadrupole_coupling_size_MHz": 111, "highest_NQR_line_MHz": 31.4}, "Pd2": {"Vzz_1e21_V_per_m2": 7.22, "asymmetry": 0.77, "isotope": "105Pd", "quadrupole_coupling_size_MHz": 115, "highest_NQR_line_MHz": 31.7}, "Al": {"Vzz_1e21_V_per_m2": -1.43, "asymmetry": 0.6, "Vzz_axis": "along b", "isotope": "27Al", "quadrupole_coupling_size_MHz": 5.06, "highest_NQR_line_MHz": 1.43}}}, "ground_state": {"method": "r²SCAN", "program": "our DFT code", "energy_above_hull_meV_per_atom": 71, "magnetic_order": "none"}, "notes_on_the_results": {"notes": ["By Löwdin's projections, Al's p orbital along the axis of Vzz holds 0.76 electrons, and the two across it 0.64 each on average. These counts move charge from anions to cations, so they compare only between sites with like neighbours, and to about 0.03 electron. In our tests an imbalance of under 0.2 electron followed the gradient poorly.", "The gradient at Pd1 and Pd2 is what is left of large parts that cancel. In our repeats of gradients over 0.3 × 10²¹ V/m² that passed our other checks, our DFT code's and VASP's sizes differed by over a quarter at 3 of 36 sites of Pd and 12 of 55 of Pt.", "At Ba, Pd1 and Pd2, a coarser mesh of k-points may change the gradient by up to a quarter, or by 0.04 × 10²¹ V/m² where it is small."]}, "run_times": {"this_property": ["Our DFT code, r²SCAN single point with electric field gradients, 2 runs (8 atoms): 13 s (1,296 k-points) and 17 s (2,560 k-points) on 16 vCPUs (AMD EPYC).", "Our DFT code, r²SCAN single point (8 atoms, 576 k-points): 25 s on 4 vCPUs (AMD EPYC).", "Together these used 9.7 vCPU-minutes."]}}